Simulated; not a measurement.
{"formula": "CsLiMnCl4", "space_group": "P2_1/m", "property": "refractive index and optical absorption", "method": {"name": "r²SCAN+U+rVV10 by independent particles, moved to HSE06's gap, without excitons, local fields, phonons or spin–orbit coupling", "program": "dft", "known_error": "We have no test on magnets, and in our tests on 54 other crystals with direct gaps over 1.2 eV, it missed the refractive index measured below the gap by 3% on average."}, "notes": ["In a magnet one shift for all transitions is crude, and those within an ion's own shell, which colour many such crystals, are missing.", "The onsets share the error of HSE06's gap. We have no test on such salts of divalent manganese, and in our tests on ten ionic halides without moments, to which it gave 4 to 6 eV, HSE06 was 1.1 to 2.6 eV narrower than the measured band gap.", "The remaining notes are on the crystal's structure and ground state.", "In our tests on five chlorides and bromides, the gap in r²SCAN with a U was up to 1.5 eV too narrow.", "r²SCAN+U+rVV10 can choose the wrong magnetic order, or give one to a crystal that really has none."], "structure": {"cell": {"a": 6.149, "b": 7.149, "c": 9.023, "beta": 105.26}, "sites": [["Cs", "2e", 0.242, 0.25, 0.4156], ["Li", "2e", 0.1682, 0.25, 0.8282], ["Mn", "2e", 0.6709, 0.25, 0.8545], ["Cl", "2e", 0.8269, 0.25, 0.629], ["Cl", "2e", 1.0194, 0.25, 0.038], ["Cl", "4f", 0.402, 0.0038, 0.7868]], "relaxed_in": "r²SCAN+U+rVV10 (U = 1.7 eV on Mn)", "starting_structure": "a calculated one from the Alexandria database"}, "values": {"refractive_index_at_long_wavelengths": 1.67, "electronic_permittivity": 2.78, "refractive_index_at_589_nm": 1.69, "refractive_index_at_589_nm_by_polarisation": {"along b": 1.68, "at 18° from c": 1.68, "at 33° from a": 1.71}, "birefringence_at_long_wavelengths": 0.036, "birefringence_at_589_nm": 0.038, "abbe_number": 44, "onset_of_direct_absorption_at_1_per_μm_eV": 5.55, "onset_above_band_gap_eV": 0.07, "onset_of_direct_absorption_at_10_per_μm_eV": 6.57, "direct_absorption_at_589_nm_per_μm": 0, "efficiency_of_an_ideal_solar_cell_0.5_μm_thick_by_direct_absorption_percent": 0.0}, "ground_state": {"method": "r²SCAN+U+rVV10", "program": "dft", "energy_above_hull_meV_per_atom": 94, "magnetic_order": "antiferromagnetic"}, "notes_on_the_results": {"notes": ["Every transition is moved up by 0.80 eV, which makes the least direct gap 5.48 eV, as in HSE06. That is also its band gap.", "The transition across r²SCAN+U+rVV10's least direct gap, at Γ, is weak: its Kane energy 2|p|²/m is 0.66 eV, as a mean over polarisations. The first transition at that point whose mean Kane energy is 1 eV or more lies 1.18 eV higher.", "Some polarisation reaches 1 per μm at 5.49 eV, and at 5.90 eV all of them do, a spread of 0.41 eV. The first polarisation lies along b and the last at 12° from a, 90° apart.", "Up to 12 eV, the mean ε₂, smoothed by 0.1 eV, has peaks of 2.0 at 7.1 eV, 3.4 at 9.1 eV and 3.4 at 10.3 eV."]}, "run_times": {"this_property": ["HSE06 single point with band energies (14 atoms, 18 k-points, bands at 7 k-points, spin-polarised): 75 s on 16 vCPUs (Intel Xeon).", "r²SCAN+U+rVV10 single point with independent-particle optics (14 atoms, 96 k-points, 24-point k-mesh for the optics, 134 bands, k·p interpolation between the k-points, spin-polarised): 64 s on 16 vCPUs (Intel Xeon).", "r²SCAN+U+rVV10 single point with independent-particle optics (14 atoms, 96 k-points, 1 k-point for the optics, 49 empty bands, spin-polarised): 86 s on 16 vCPUs (Intel Xeon).", "Together these used 60 vCPU-minutes."]}}